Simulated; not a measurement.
{"formula": "TaMnSi", "space_group": "Pnma", "property": "electric field gradients and quadrupole couplings", "method": {"name": "r²SCAN", "program": "dft", "known_error": "In our tests on 74 crystals, none a known magnet or with a U, 83 quadrupole couplings lay typically 10% from the measured ones, but small ones can be far off, and in four salts with nearly degenerate d orbitals Fe's Mössbauer splittings were mostly 1.6 to 3 times too large."}, "notes": ["The gradients are for atoms at rest. Vzz is the tensor's principal value of largest size. A coupling is the size of eQVzz/h, for the isotope's tabulated quadrupole moment Q (Stone, IAEA, INDC(NDS)-0833, 2021).", "Spin–orbit coupling is left out, which can move the gradients at and beside Ta. In our tests it moved some heavy elements' by next to nothing, and Bi's in Bi₂Se₃ by over half.", "The gradients are those of the magnetic state, whose order, uneven filling of the orbitals or slight distortion can give a site a gradient or an asymmetry that the structure's symmetry forbids. Where it makes a site's atoms differ, the largest is given. An NQR line leaves out the hyperfine field of that order, which would split it.", "The remaining notes are on the crystal's structure and ground state.", "r²SCAN can give a metal moments that are too large, or that the real one lacks, and can choose the wrong order."], "caution": "Some of these results are doubtful; see the notes after them.", "structure": {"cell": {"a": 6.317, "b": 3.531, "c": 7.461}, "sites": [["Ta", "4c", 0.0353, 0.25, 0.1721], ["Mn", "4c", 0.1373, 0.25, 0.5617], ["Si", "4c", 0.264, 0.25, 0.8695]], "relaxed_in": "r²SCAN", "starting_structure": "a calculated one from the Open Quantum Materials Database"}, "values": {"sites": {"Ta": {"Vzz_1e21_V_per_m2": -7.0, "asymmetry": 0.47, "isotope": "181Ta", "quadrupole_coupling_size_MHz": 536, "highest_NQR_line_MHz": 112}, "Mn": {"Vzz_1e21_V_per_m2": -1.45, "asymmetry": 0.54, "Vzz_axis": "at 88° to its shortest bond (to Si)", "isotope": "55Mn", "quadrupole_coupling_size_MHz": 11.6, "highest_NQR_line_MHz": 3.3}, "Si": {"Vzz_1e21_V_per_m2": 0.6, "asymmetry": 0.41}}}, "ground_state": {"method": "r²SCAN", "program": "dft", "energy_above_hull_meV_per_atom": 0, "magnetic_order": "ferromagnetic"}, "notes_on_the_results": {"notes": ["By Löwdin's projections, Mn's d orbitals hold 5.90 electrons, and dxy + dx²−y² − (dxz + dyz)/2 − dz² is −0.02, with z along the axis of Vzz. These counts move charge from anions to cations, so they compare only between sites with like neighbours, and to about 0.03 electron. A positive imbalance makes Vzz more positive, but uneven p orbitals, which aren't counted, often outweigh it.", "At Ta and Si, a coarser mesh of k-points may change the gradient by up to a quarter, or by 0.04 × 10²¹ V/m² where it is small."]}, "run_times": {"this_property": ["r²SCAN single point with electric field gradients, 2 runs (12 atoms, spin-polarised): 24 s (540 k-points) and 36 s (1,092 k-points) on 16 vCPUs (AMD EPYC).", "r²SCAN single point (12 atoms, 540 k-points, spin-polarised): 47 s on 16 vCPUs (Intel Xeon).", "Together these used 29 vCPU-minutes."]}}